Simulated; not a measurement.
{"formula": "Ce3N2Te2", "space_group": "C2/m", "property": "relaxed structure and formation energy", "method": {"name": "r²SCAN", "program": "dft", "known_error": "On compounds other than oxides and halides in our tests, it missed measured formation enthalpies by 0.06 eV per atom and volumes by 1.6% on average. Its competing phases and elements may have used any of our builds. Put on one zero, their energies agreed within 0.13 meV per atom in nine of ten, but about one magnetic run in fifty ended in another state."}, "notes": ["A learned potential took the relaxation's first steps, and DFT finished it. No distortion of lower symmetry was looked for, except any that an order of spins or orbitals brings, so the crystal may be unstable against one.", "The values with spin–orbit coupling rest on a further run, with no atom moved and the spins started along c. All the others leave it out.", "The hull is built from a list of measured and predicted phases of these elements, in the same method. Most of those were relaxed by a learned potential and then loosely by DFT, which in a few left the potential's cell as it was.", "The states at the Fermi level are averaged over about 0.1 eV.", "A label such as Ce1 counts that element's sites, in the structure's order.", "The formation energy is relative to fcc Ce, N₂ molecules and trigonal Te.", "r²SCAN leaves the 4f electron of trivalent Ce at the Fermi level, which can make an insulator a metal. A partly filled 4f shell has several states in r²SCAN, and a calculation can end in one that is up to 0.1 eV per atom above the lowest.", "r²SCAN can give a metal moments that are too large, or that the real one lacks, and can choose the wrong order.", "The moment on Ce is the spin alone, without the orbital moment, which opposes the spin and is usually larger."], "caution": "Some of these results are doubtful; see the notes after them.", "structure": {"cell": {"a": 12.772, "b": 4.111, "c": 7.899, "beta": 123.09}, "sites": [["Ce", "2a", 0, 0, 0], ["Ce", "4i", 0.1948, 0, 0.7764], ["N", "4i", 0.1959, 0, 0.0711], ["Te", "4i", 0.4268, 0, 0.6513]], "relaxed_in": "r²SCAN", "before_relaxation": {"source": "a calculated one from the Alexandria database", "space_group": "C2/m", "cell": {"a": 12.735, "b": 4.058, "c": 7.85, "beta": 123.26}, "sites": [["Ce", "2a", 0, 0, 0], ["Ce", "4i", 0.1941, 0, 0.7744], ["N", "4i", 0.1996, 0, 0.0729], ["Te", "4i", 0.4252, 0, 0.6454]]}}, "values": {"formation_energy_eV_per_atom": -1.801, "energy_above_hull_meV_per_atom": 20, "cohesive_energy_eV_per_atom": 5.52, "band_gap_eV": 0.0, "states_at_fermi_level_per_eV_per_atom": 1.58, "unenhanced_sommerfeld_coefficient_mJ_per_K2_per_mol_of_atoms": 3.73, "density_g_per_cm3": 6.72, "volume_Å3_per_atom": 24.82, "magnetic_order": "ferromagnetic", "kind_of_order_is_decided_in_this_method": false, "net_moment_μB_per_formula_unit": 2.0, "formation_energy_with_spin_orbit_eV_per_atom": -1.799, "band_gap_with_spin_orbit_eV": 0.0, "states_at_fermi_level_with_spin_orbit_per_eV_per_atom": 1.58, "dimensions_of_bonding": 3, "is_polar": false, "nearest_neighbours_Å": {"Ce–N": 2.25, "Ce–Te": 3.14}, "neighbours": {"Ce1": "2 N at 2.25 Å (180° apart) and 4 Te at 3.14 Å [CeN₂Te₄ octahedron, angles 82 to 98°]", "Ce2": "3 N (1 at 2.32 and 2 at 2.41 Å), 5 Te (2 at 3.51, 1 at 3.60 and 2 at 3.64 Å) and 2 Ce at 3.64 Å", "N": "4 Ce (1 at 2.25, 1 at 2.32 and 2 at 2.41 Å)", "Te": "7 Ce at 3.14 to 3.64 Å"}, "lowest_mixture_of_other_formulas": [{"formula": "Ce4N2Te3", "space_group": "Pnma", "share_of_atoms": 0.643, "formation_energy_eV_per_atom": -1.832, "structure_is_from": "the Materials Project"}, {"formula": "Ce2N2Te", "space_group": "I4/mmm", "share_of_atoms": 0.357, "formation_energy_eV_per_atom": -1.794, "structure_is_by_analogy": true}], "energy_above_that_mixture_meV_per_atom": 18}, "notes_on_the_results": {"notes": ["Through its 2 N and 4 Te, Ce1 shares faces with 2 Ce, edges with 8 Ce, and corners with 8 Ce (Ce–Te–Ce 110 to 172°). Through its 3 N and 5 Te, Ce2 shares faces with 4 Ce, edges with 9 Ce, and corners with 8 Ce.", "The crystal lies 20 meV per atom above another structure of this formula, one built by analogy with a form of Gd₃ONTe₂, in space group Pnma. That structure has a formation energy of −1.821 eV per atom and 25.7 Å³ per atom, and is listed with 28 atoms in its primitive cell. On its own mesh of k-points, that structure's gap is zero in r²SCAN (a full calculation may find another magnetic order, and a gap that differs by about 1 eV).", "The relaxed crystal is itself among the listed phases, one from Alexandria.", "The magnetic order is undecided, since the lowest states are too close to rank with confidence."]}, "run_times": {"relaxation_and_ground_state": ["The learned potential PET-MAD, first guess at the structure, which DFT may not use (7 atoms): 14 s on 4 vCPUs (AMD EPYC).", "r²SCAN single point, 4 runs (7 atoms): from 20 s (240 k-points, light settings) to 63 s (240 k-points, spin-polarised, light settings) on 4 vCPUs (Intel Xeon), summing to 2.8 min.", "r²SCAN single point, 18 runs (spin-polarised): from 18 s (7 atoms, 288 k-points, light settings) to 2.8 min (28 atoms, 144 k-points) on 16 vCPUs (Intel Xeon), summing to 12 min.", "r²SCAN relaxation, 6 runs (spin-polarised): from 50 s (7 atoms, 540 k-points, 4 steps) to 4.5 min (28 atoms, 144 k-points, 5 steps) on 16 vCPUs (Intel Xeon), summing to 9.9 min.", "r²SCAN single point (7 atoms, 240 k-points, spin-polarised, light settings): 3.5 min on 4 vCPUs (Intel Xeon).", "r²SCAN single point, 2 runs (spin-polarised): 6.8 min (14 atoms, 150 k-points, light settings) and 13 min (7 atoms, 540 k-points) on 16 vCPUs (Intel Xeon).", "r²SCAN relaxation (7 atoms, 540 k-points, spin-polarised, 5 steps): 18 min on 16 vCPUs (Intel Xeon).", "r²SCAN single point with band energies, 2 runs (7 atoms, 576 k-points, bands at 377 k-points, spin-polarised): 42 to 47 s each on 16 vCPUs (Intel Xeon).", "r²SCAN single point with band energies, 3 runs (7 atoms, 576 k-points, spin-polarised): from 14 min (bands at 20 k-points) to 16 min (bands at 41 k-points) on 16 vCPUs (Intel Xeon), summing to 44 min.", "r²SCAN single point with density of states (7 atoms, 135 k-points, 1,080-point k-mesh for the density of states, spin-polarised): 21 s on 16 vCPUs (Intel Xeon).", "r²SCAN+SOC single point with density of states (7 atoms, 135 k-points, 1,080-point k-mesh for the density of states): 88 s on 16 vCPUs (Intel Xeon).", "Together these used 29 vCPU-hours."]}}